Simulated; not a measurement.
{"formula": "MnCrTi(PO4)3", "space_group": "R3c", "property": "magnetic ground state among collinear orders", "method": {"name": "r²SCAN+U (U = 1.7 eV on Mn, 1 eV on Cr and 1.4 eV on Ti)", "program": "dft", "known_error": "On oxides and halides with a U in our tests, it told rightly whether a magnet has a net moment or is an antiferromagnet in 158 of 184, missed measured ordered moments by 0.3 μB on average, and gave an order to 10 of 11 that really have none. Its competing phases and elements may have used one too. Put on one zero, their energies agreed within 0.13 meV per atom in nine of ten, but about one magnetic run in fifty ended in another state."}, "notes": ["The moments are spins alone, and a site's is that within a sphere whose radius is about 0.4 of its atom's shortest bond.", "In our tests on oxides, the gap in r²SCAN with a U missed measured ones by 0.5 eV on average, and was about as often too wide as too narrow."], "caution": "Some of these results are doubtful; see the notes after them.", "structure": {"cell": {"a": 8.532, "c": 20.923}, "sites": [["Mn", "6a", 0, 0, 0.0009], ["Cr", "6a", 0, 0, 0.1414], ["Ti", "6a", 0, 0, 0.3543], ["P", "18b", 0.0002, 0.2917, 0.248], ["O", "18b", 0.0002, 0.1943, 0.1883], ["O", "18b", 0.0238, 0.1857, 0.9207], ["O", "18b", 0.1444, 0.4774, 0.9755], ["O", "18b", 0.1666, 0.4828, 0.2449]], "relaxed_in": "r²SCAN+U (U = 1.7 eV on Mn, 1 eV on Cr and 1.4 eV on Ti)", "starting_structure": "a calculated one from the Materials Project"}, "values": {"magnetic_order": "ferrimagnetic", "kind_of_order_is_decided_in_this_method": false, "net_moment_μB_per_formula_unit": 2.0, "magnetisation_T": 0.11, "site_moments_μB": {"Mn": 4.33, "Cr": -2.38}, "list_of_orders": [{"order": "spins opposed in all of the Cr–Mn pairs at 2.96 Å and half at 4.95 Å", "energy_meV_per_magnetic_atom": -8.7}, {"order": "spins opposed in all of the Cr–Mn pairs at 2.96 Å and 1/3 at 4.95 Å", "energy_meV_per_magnetic_atom": -8.5}, {"order": "spins opposed in all of the Cr–Mn pairs at 2.96 Å and 2/3 at 4.95 Å", "energy_meV_per_magnetic_atom": -8.4}, {"order": "spins opposed in all of the Cr–Mn pairs at 2.96 Å and none at 4.95 Å", "energy_meV_per_magnetic_atom": -8.1}, {"order": "the ground state's order (spins opposed in all of the Cr–Mn pairs at 2.96 Å and all at 4.95 Å)", "energy_meV_per_magnetic_atom": -8.0}, {"order": "parallel spins", "energy_meV_per_magnetic_atom": 0}]}, "ground_state": {"method": "r²SCAN+U", "program": "dft", "energy_above_hull_meV_per_atom": 0}, "notes_on_the_results": {"notes": ["By their coarse meshes of k-points, the list's energies can be several meV off.", "The magnetic order is undecided, since the lowest states are too close to rank with confidence. One of them has opposed spins and no net moment, and the values are for another. Spins are opposed in all of the Cr–Mn pairs at 2.94 Å.", "No state is clearly lower than this one, of those found from 12 collinear starts. The list's distances and energies, per Mn or Cr atom, are from rougher runs with fewer k-points, on the structure relaxed from parallel spins. With the two compared states relaxed and with the full k-points, this state lies 8.6 meV per Mn or Cr atom below parallel spins. The gap depends on the order: in r²SCAN+U and on the same k-points, another state, with opposed spins and no net moment, has a gap that is 0.07 eV wider. The list leaves out further states, from −4.1 up."]}}